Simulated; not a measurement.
{"subject": "The resistance of narrow polycrystalline lines, built up from calculated scattering by phonons, walls and grain boundaries", "material": "IrAl", "structure_type": "CsCl type", "space_group": "Pm-3m (221)", "assumed_line": "The line is assumed, and isn't taken from a real process. It fills a rectangular trench twice as deep as it's wide, at 295 K. Any liner covers both sides and the floor, and carries no current. The conductor is pure and fully ordered. Its grains are randomly oriented, each fills the whole section, and they meet on flat boundaries at right angles to the line. Unless stated, a grain is as long as the conductor is wide, and all four walls scatter every electron diffusely. What liner a conductor really needs isn't calculated.", "method": {"phonons": "Plane-wave PAW DFT, in r²SCAN, PBEsol, LAK (the meta-GGA of Lebeda, Aschebrock and Kümmel) and PBEsol+SOC (with spin–orbit coupling), of which the first is the main method. Each functional that has a value relaxed the perfect crystal at 0 K, without spin–orbit coupling, and the linearised Boltzmann equation was solved with its harmonic phonons and their couplings. That leaves out thermal expansion, anharmonicity, point defects, and scattering by other electrons or by spins. The program warns that its PAW datasets aren't fitted to LAK, but in five crystals ones made in the run, with relaxed cores, changed that bulk resistivity by under 0.3%.", "walls": "The section was then solved on the bulk's Fermi surface in the relaxation-time approximation, with each state's transport time from the nearest patch of that solution. Resistivities are averaged over 192 orientations, as for long grains in series. Surface states, confinement and changes of width along the line are left out, so a conductor under 5 nm wide gets no value.", "boundaries": "A boundary's specific resistance is from its Landauer transmission at 300 K in the same functional, less the perfect crystals' ballistic resistance, on a structure that r²SCAN relaxed at its own lattice from learned potentials' proposals. The mean is over clean, asymmetric, high-angle boundaries, drawn at random from those that fit a small cell. So it has no twin, low-angle boundary or impurity, unlike a real line's. The search may have missed a boundary's lowest form. All methods share a conductor's boundaries, so their agreement leaves out that sample's error.", "sum": "That mean, divided by the grains' length, is added to the single crystals' resistivity, by Matthiessen's rule. The resistance is that sum divided by the conductor's area inside any liner. Nothing is fitted to a measurement. In a test of that rule, free electrons with four metals' paths were traced through planes of the same transmission in a 12 nm trench. The lines came out about 3 to 13% over the sum if the planes passed all angles alike, most of all copper's, and 8 to 13% under it if they were smooth thin barriers, which reflect more at grazing angles.", "runs": "The table of runs leaves out the boundaries', the faces' and any other conductor's."}, "lab_checks": {"whole_lines": "No whole line was compared with a measurement. Its parts' methods were, on some conductors, and their errors carry over, not necessarily alike in each conductor.", "bulk": "This method missed its lab check. At room temperature the main method differed from the measured phonon-limited resistivities of 10 compounds by a factor of 1.6 on average (7 too low). Studies of one compound can differ by 70%. It differed from 16 less certain values, most of which include defects' resistance, by a factor of 1.9 on average (15 too low).", "diffuse_walls": "This model passed its lab check on elemental metals' films. With diffuse faces the main method differed from 16 measured rises in resistivity of thin single-crystal films, of 6 elemental metals and nearly all from one laboratory, by 39% on average (12 too low), where our limit for passing is 50%, and gave about half of the one magnet's. It differed from 12 less certain values by a factor of 1.5 on average. An earlier study of this model missed a stricter limit on more films. Lines are unchecked. No compound has a firm check.", "elements'_general_boundaries": "This method missed its lab check. As a share of what measured polycrystals show for each boundary crossed, which is itself uncertain by up to twofold, the median resistance of three to five clean general boundaries was about 110% in Al, 30% in Cu and 30% in Ni. Against less certain measurements it was about 110% in Ag, 50% in Au and 90% in Mo. In Zn the search gave too few boundaries to compare. Earlier studies by this method missed too, as real boundaries in bulk metals resisted more than the calculated ones.", "elements'_coincidence_boundaries": "This method missed its lab check. As a share of what measured polycrystals show for each boundary crossed, which is itself uncertain by up to twofold, the median resistance of clean coincidence boundaries was about 90% in Al, 20% in Cu and 20% in Ni. Against less certain measurements it was about 50% in Au and 80% in Mo. Aluminium's coherent twin resisted 9 times as much as in its one measurement, in each of two programs. Earlier studies by this method missed too, as real boundaries in bulk metals resisted more than the calculated ones.", "compounds'_boundaries": "We found no usable measurement of the resistance of a boundary or fault in such a compound. On elemental metals' clean boundaries this method missed its lab check, as in earlier studies, since real polycrystals resisted up to several times as much."}, "our_tests": "In r²SCAN, this crystal's films and square lines of 5 to 20 nm on the Cartesian axes differ by up to 1% between the relaxation-time approximation and a fuller solution.", "doubts": ["Some of these results are doubtful; see the notes after them."], "calculated_inputs": {"r²SCAN": {"bulk_resistivity_averaged_over_directions_uOhm_cm": 3.15, "bulk's_current_weighted_mean_free_path_nm": 128.0, "boundaries_calculated": 13, "their_mean_specific_resistance_fOhm_m2": 8.26, "its_standard_error_percent": 3.9, "their_least_and_most_fOhm_m2": [6.2, 10.1]}, "PBEsol": {"bulk_resistivity_averaged_over_directions_uOhm_cm": 3.23, "bulk's_current_weighted_mean_free_path_nm": 117.0, "boundaries_calculated": 13, "their_mean_specific_resistance_fOhm_m2": 7.46, "its_standard_error_percent": 3.7, "their_least_and_most_fOhm_m2": [5.66, 8.99]}, "LAK": {"bulk_resistivity_averaged_over_directions_uOhm_cm": 3.24, "bulk's_current_weighted_mean_free_path_nm": 140.0, "boundaries_calculated": 13, "their_mean_specific_resistance_fOhm_m2": 10.0, "its_standard_error_percent": 3.6, "their_least_and_most_fOhm_m2": [7.78, 11.8]}, "PBEsol+SOC": {"bulk_resistivity_averaged_over_directions_uOhm_cm": 4.47, "bulk's_current_weighted_mean_free_path_nm": 89.6, "boundaries_calculated": 13, "their_mean_specific_resistance_fOhm_m2": 8.39, "its_standard_error_percent": 3.0, "their_least_and_most_fOhm_m2": [6.63, 9.67]}}, "trench_widths_nm": [6, 8, 10, 12, 15, 20, 30, 50], "resistivity_with_no_liner_in_r²SCAN_by_width_uOhm_cm": {"phonons": 3.15, "walls": [32.1, 24.9, 20.4, 17.4, 14.4, 11.2, 7.83, 4.95], "boundaries": [138, 103, 82.6, 68.8, 55.0, 41.3, 27.5, 16.5], "whole": [173, 131, 106, 89.4, 72.5, 55.6, 38.5, 24.6]}, "resistance_by_width_Ohm_per_um": {"with no liner": {"r²SCAN": [24000, 10300, 5310, 3100, 1610, 695, 214, 49.2], "PBEsol": [22000, 9390, 4870, 2850, 1480, 639, 197, 45.7], "LAK": [28600, 12200, 6310, 3690, 1910, 823, 252, 57.7], "PBEsol+SOC": [24600, 10500, 5460, 3200, 1670, 721, 224, 52.4]}, "with a 0.5 nm liner": {"r²SCAN": [35500, 13700, 6650, 3740, 1870, 775, 230, 51.3], "PBEsol": [32500, 12500, 6090, 3430, 1710, 712, 212, 47.6], "LAK": [42400, 16300, 7920, 4440, 2220, 918, 271, 60.2], "PBEsol+SOC": [36300, 14000, 6830, 3850, 1930, 803, 240, 54.6]}, "with a 1 nm liner": {"r²SCAN": [null, 18900, 8540, 4580, 2180, 868, 247, 53.5], "PBEsol": [null, 17300, 7820, 4190, 2000, 798, 228, 49.6], "LAK": [null, 22600, 10200, 5440, 2600, 1030, 292, 62.8], "PBEsol+SOC": [null, 19400, 8760, 4700, 2250, 900, 258, 56.9]}, "with a 2 nm liner": {"r²SCAN": [null, null, 15600, 7320, 3100, 1110, 288, 58.4], "PBEsol": [null, null, 14300, 6700, 2850, 1020, 266, 54.1], "LAK": [null, null, 18700, 8720, 3690, 1320, 341, 68.6], "PBEsol+SOC": [null, null, 16000, 7510, 3200, 1150, 301, 62.0]}}, "in_a_12_nm_trench_with_a_1_nm_liner": {"resistance_by_the_grains'_length_Ohm_per_um": {"a third of the conductor's width": {"r²SCAN": 11800, "PBEsol": 10700, "LAK": 14200, "PBEsol+SOC": 12000}, "the conductor's width": {"r²SCAN": 4580, "PBEsol": 4190, "LAK": 5440, "PBEsol+SOC": 4700}, "three times the conductor's width": {"r²SCAN": 2180, "PBEsol": 2030, "LAK": 2540, "PBEsol+SOC": 2270}, "endless": {"r²SCAN": 986, "PBEsol": 949, "LAK": 1080, "PBEsol+SOC": 1060}}, "range_across_methods_at_the_usual_length_as_percent_of_their_mean": 26.0}, "in_a_12_nm_trench_with_calculated_walls": {"method": "DFT gave the Bloch states' reflections at one face under a thin layer, which a learned potential quenched and DFT relaxed, and from those the share of their drift that a thick film loses there (1 for a diffuse face). One minus that is taken as Fuchs' specularity on all four walls of every grain, whatever their orientations, and a loss over 1 is extrapolated. That is only a rough guide, above all where the conductor is narrower than its mean free path.", "lab_check": "This method missed its lab check. The main method differed from 14 measured rises in resistivity of thin single-crystal films, of 6 elemental metals, by a factor of 1.8 on average (all too low), with a guessed roughness or cover and the other face diffuse. In the one magnet it was over fourfold too low. It differed from 12 measured effects of covering or roughening a face by a factor of 2.0 on average, and on differences between one metal's covers did hardly better than predicting none. Nearly all of those measurements are from one laboratory. No compound has a firm check. Earlier calculations of scattering at faces missed too.", "walls": [{"face": "IrAl(110), under a thin quenched layer of SiO2", "trench_has": "no liner", "note": "That face's cell is narrow for this Fermi surface: uniform scattering within it would lose only 0.70 of the drift, so a wide face's loss is probably higher.", "r²SCAN": {"in_each_sample": [0.5], "whole_line's_resistance_against_that_with_diffuse_walls_percent": -12}, "PBEsol": {"in_each_sample": [0.5], "whole_line's_resistance_against_that_with_diffuse_walls_percent": -12}, "LAK": {"in_each_sample": [0.5], "whole_line's_resistance_against_that_with_diffuse_walls_percent": -11}, "PBEsol+SOC": {"in_each_sample": [0.39], "whole_line's_resistance_against_that_with_diffuse_walls_percent": -12}}, {"face": "IrAl(110), under a thin quenched layer of TiN", "trench_has": "a 1 nm liner", "note": "That face's cell is narrow for this Fermi surface: uniform scattering within it would lose only 0.70 of the drift, so a wide face's loss is probably higher. That face's own record has another doubt.", "r²SCAN": {"in_each_sample": [0.43], "whole_line's_resistance_against_that_with_diffuse_walls_percent": -12}, "PBEsol": {"in_each_sample": [0.39, 0.5], "whole_line's_resistance_against_that_with_diffuse_walls_percent": -11}, "LAK": {"whole_line's_resistance_against_that_with_diffuse_walls_percent": -11}, "PBEsol+SOC": {"in_each_sample": [0.33], "whole_line's_resistance_against_that_with_diffuse_walls_percent": -12}}, {"face": "IrAl(110), under a thin quenched layer of TaN", "trench_has": "a 1 nm liner", "note": "That face's cell is narrow for this Fermi surface: uniform scattering within it would lose only 0.70 of the drift, so a wide face's loss is probably higher. That face's own record has another doubt.", "r²SCAN": {"in_each_sample": [0.33], "whole_line's_resistance_against_that_with_diffuse_walls_percent": -12}, "PBEsol": {"in_each_sample": [0.46], "whole_line's_resistance_against_that_with_diffuse_walls_percent": -12}, "LAK": {"in_each_sample": [0.32], "whole_line's_resistance_against_that_with_diffuse_walls_percent": -11}, "PBEsol+SOC": {"in_each_sample": [0.31, 0.39], "whole_line's_resistance_against_that_with_diffuse_walls_percent": -12}}]}, "against_copper": {"about": "Copper's line is calculated likewise, in the same trench and functional, from 24 boundaries. PBEsol+SOC is set against its PBEsol. Where a ratio stays near 1, a small error moves the widths a long way. Copper's calculated boundaries resist several times less than measured polycrystals imply, and some other metals' came nearer, so a comparison may well favour copper. An equal error in two conductors wouldn't cancel.", "with no liner, against copper with a 2 nm liner, in trenches of 9 to 50 nm": {"resistance_over_copper's_in_r²SCAN_by_width": [null, null, 4.91, 5.85, 6.75, 7.5, 7.82, 7.3], "trench_widths_at_which_it_resists_less_nm": {"r²SCAN": "none", "PBEsol": "none", "LAK": "none", "PBEsol+SOC": "none"}, "those_in_r²SCAN_if_boundaries_resisted_three_times_as_much": {"in both": "none", "in copper alone": "none"}}, "with a 0.5 nm liner, against copper with a 2 nm liner, in trenches of 9 to 50 nm": {"resistance_over_copper's_in_r²SCAN_by_width": [null, null, 6.16, 7.04, 7.82, 8.35, 8.39, 7.61], "trench_widths_at_which_it_resists_less_nm": {"r²SCAN": "none", "PBEsol": "none", "LAK": "none", "PBEsol+SOC": "none"}, "those_in_r²SCAN_if_boundaries_resisted_three_times_as_much": {"in both": "none", "in copper alone": "none"}}, "with a 1 nm liner, against copper with a 2 nm liner, in trenches of 9 to 50 nm": {"resistance_over_copper's_in_r²SCAN_by_width": [null, null, 7.91, 8.62, 9.15, 9.36, 9.03, 7.94], "trench_widths_at_which_it_resists_less_nm": {"r²SCAN": "none", "PBEsol": "none", "LAK": "none", "PBEsol+SOC": "none"}, "those_in_r²SCAN_if_boundaries_resisted_three_times_as_much": {"in both": "none", "in copper alone": "none"}}, "with no liner, against copper with a 1 nm liner, in trenches of 7 to 50 nm": {"resistance_over_copper's_in_r²SCAN_by_width": [null, 7.63, 8.4, 8.84, 9.16, 9.26, 8.88, 7.82], "trench_widths_at_which_it_resists_less_nm": {"r²SCAN": "none", "PBEsol": "none", "LAK": "none", "PBEsol+SOC": "none"}, "those_in_r²SCAN_if_boundaries_resisted_three_times_as_much": {"in both": "none", "in copper alone": "none"}}, "with a 1 nm liner, against copper with a 1 nm liner, in trenches of 7 to 50 nm": {"resistance_over_copper's_in_r²SCAN_by_width": [null, 14.1, 13.5, 13.0, 12.4, 11.6, 10.3, 8.51], "trench_widths_at_which_it_resists_less_nm": {"r²SCAN": "none", "PBEsol": "none", "LAK": "none", "PBEsol+SOC": "none"}, "those_in_r²SCAN_if_boundaries_resisted_three_times_as_much": {"in both": "none", "in copper alone": "none"}}}, "conventional_cell_by_method": {"r²SCAN": {"a_A": 2.9936}, "PBEsol": {"a_A": 2.9892}, "LAK": {"a_A": 3.0016}}, "primitive_cell_in_r²SCAN": {"vectors_A": [[2.9936, 0.0, 0.0], [0.0, 2.9936, 0.0], [0.0, 0.0, 2.9936]], "fractional_sites": [["Ir", 0.0, 0.0, 0.0], ["Al", 0.5, 0.5, 0.5]]}, "notes_on_the_results": {"doubts": ["The bulk's resistivity in PBEsol+SOC differs from r²SCAN's by +42%, and its volume by -0.4%.", "At 13 of its 13 boundaries, in one method or more, a crystal's potential in the slab strays from its bulk's by over 0.15 eV somewhere, so the slab may be too short.", "At 3 of its 13 boundaries, in one method or more, the sum over k-points may be over 5% off.", "At 1 of its 13 boundaries the cell's grains are distorted to their middles, so a longer cell may give another value."]}, "run_times": ["r²SCAN relaxation of the crystal, with a search for lower electronic states, in the DFT code (2 atoms): 21 s on 16 vCPUs (AMD EPYC).", "PBEsol relaxation of the crystal, with a search for lower electronic states, in the DFT code (2 atoms): 9 s on 32 vCPUs (AMD EPYC).", "LAK relaxation of the crystal, with a search for lower electronic states, in the DFT code (2 atoms): 25 s on 32 vCPUs (AMD EPYC).", "r²SCAN phonons and phonon-limited resistivity, in the DFT code (2 atoms): 170 s on 32 vCPUs (AMD EPYC).", "PBEsol phonons and phonon-limited resistivity, in the DFT code (2 atoms): 89 s on 32 vCPUs (AMD EPYC).", "LAK phonons and phonon-limited resistivity, in the DFT code (2 atoms): 197 s on 32 vCPUs (AMD EPYC).", "PBEsol with spin–orbit coupling phonons and phonon-limited resistivity, in the DFT code (2 atoms): 291 s on 32 vCPUs (AMD EPYC)."]}